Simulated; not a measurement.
{"formula": "Ca5Cr3O13", "space_group": "P1", "property": "orbital make-up of the electronic states", "method": {"name": "r²SCAN+U (U = 1 eV on Cr), with Löwdin's projections of the states", "program": "our DFT code", "known_error": "In our tests on eleven compounds of Cr to Ni, VASP's U, which acts on other orbitals than our DFT code's, gave the d states 1 to 9 points more of the valence edge, in one made the lowest empty state another band's, and moved the d states' centre up by up to 0.4 eV and the anion's p down by up to 0.6 in the five where those were compared, while another choice of orbitals often changes a share by 10 to 60% of itself."}, "notes": ["Our DFT code projects the states on free atoms' orbitals, made orthogonal by Löwdin's method, and our own script averages over energy, so counts and shares are approximate.", "A shell's centre is the mean energy of the middle 80% of its filled states, over all its element's atoms, and its marks are the means around their 10% and 90% points. Its count includes its share of the bonds, so a formally empty shell has one too.", "What a shell has below the lowest energy that is counted, as in the 2s bands of N, O and F, is left out, so its count can be short.", "Energies are from the valence-band top, and states are counted down to −12 eV. A shell may have gaps between its marks, so its centre is a mean and needn't be a level. Weight in a distant band can pull a mark far out, and the centre too.", "The U lowers the filled states of the shell that it acts on and raises the empty ones, so these figures depend on its size.", "The shares of the highest filled and the lowest empty state are means over any states that are degenerate with them. Those within 0.3 eV can differ, since a flatter band nearby can outweigh that state.", "The rest of the states lies in shells that aren't named, such as most elements' outer s, or in no orbital, as between the atoms. Most metals' empty p shells aren't projected on, so their neighbours' counts and shares take in part of that weight.", "The empty d shell of Ca is projected on for the shares, and not for the counts.", "The d shell of Ca is wide enough to take in part of the neighbours' states, so its weight in the filled states can be too high.", "The remaining notes are on the crystal's structure and ground state.", "r²SCAN+U can choose the wrong magnetic order, or give one to a crystal that really has none.", "With a U, an order of the d orbitals can distort a crystal far more than it really does."], "caution": "The crystal's structure or ground state is in some doubt; see the notes after the results.", "structure": {"cell": {"a": 6.941, "b": 9.585, "c": 9.742, "alpha": 118.99, "beta": 90.02, "gamma": 90.1}, "sites": [["Ca", "1a", 0, 0, 0], ["Ca", "1a", 0, 0.784, 0.5622], ["Ca", "1a", 0.0012, 0.2202, 0.7601], ["Ca", "1a", 0.2488, 0.6767, 0.097], ["Ca", "1a", 0.2506, 0.329, 0.4478], ["Ca", "1a", 0.4973, 0.0067, 0.5424], ["Ca", "1a", 0.5001, 0.2229, 0.9802], ["Ca", "1a", 0.5026, 0.7869, 0.7836], ["Ca", "1a", 0.7488, 0.3331, 0.4545], ["Ca", "1a", 0.7517, 0.6741, 0.0956], ["Cr", "1a", 0.0003, 0.3774, 0.1797], ["Cr", "1a", 0.0036, 0.5959, 0.7393], ["Cr", "1a", 0.5, 0.4134, 0.8081], ["Cr", "1a", 0.4998, 0.6278, 0.3659], ["Cr", "1a", 0.5009, 0.9757, 0.1521], ["Cr", "1a", 0.9949, 0.03, 0.392], ["O", "1a", 0.0009, 0.8311, 0.2741], ["O", "1a", 0.0018, 0.5037, 0.1116], ["O", "1a", 0.0054, 0.393, 0.6383], ["O", "1a", 0.1901, 0.0873, 0.5118], ["O", "1a", 0.1921, 0.264, 0.1197], ["O", "1a", 0.1986, 0.6524, 0.6746], ["O", "1a", 0.3031, 0.3556, 0.8706], ["O", "1a", 0.3089, 0.7414, 0.4273], ["O", "1a", 0.3087, 0.9151, 0.0309], ["O", "1a", 0.4962, 0.3242, 0.6099], ["O", "1a", 0.4995, 0.0034, 0.7638], ["O", "1a", 0.4993, 0.5003, 0.4328], ["O", "1a", 0.4995, 0.6159, 0.9092], ["O", "1a", 0.5014, 0.8647, 0.2465], ["O", "1a", 0.5019, 0.5335, 0.1713], ["O", "1a", 0.5028, 0.1712, 0.2819], ["O", "1a", 0.6888, 0.7439, 0.4314], ["O", "1a", 0.692, 0.9157, 0.0297], ["O", "1a", 0.6987, 0.3593, 0.8715], ["O", "1a", 0.8037, 0.0963, 0.514], ["O", "1a", 0.804, 0.6503, 0.6764], ["O", "1a", 0.8108, 0.262, 0.1138], ["O", "1a", 0.9967, 0.1413, 0.2987], ["O", "1a", 0.997, 0.473, 0.3741], ["O", "1a", 0.999, 0.0035, 0.7796], ["O", "1a", 0.9988, 0.6843, 0.9377]], "relaxed_in": "r²SCAN+U (U = 1 eV on Cr)", "starting_structure": "a calculated one from the Materials Project"}, "values": {"filled_shells": {"Cr 3d": {"electrons_per_atom": 3.9, "centre_eV": -5.58, "lower_mark_eV": -6.6, "upper_mark_eV": -2.5}, "O 2p": {"electrons_per_atom": 4.9, "centre_eV": -4.12, "lower_mark_eV": -6.1, "upper_mark_eV": -1.9}}, "shares_within_0.3_eV_of_the_valence_band_top_percent": {"O 2p": 53, "Cr 3d": 39, "Ca 3d": 4, "the rest": 4}, "shares_within_0.3_eV_of_the_conduction_band_bottom_percent": {"Cr 3d": 55, "O 2p": 38, "Ca 3d": 2, "the rest": 5}, "shares_of_the_highest_filled_state_percent": {"O 2p": 47, "Cr 3d": 47, "Ca 3d": 2, "the rest": 4}, "shares_of_the_lowest_empty_state_percent": {"Cr 3d": 55, "O 2p": 36, "Ca 3d": 3, "the rest": 6}, "other_spins_edge_below_the_valence_band_top_eV": 0.13, "other_spins_edge_above_the_conduction_band_bottom_eV": 0.09, "top_and_bottom_have_opposite_spins": false}, "ground_state": {"method": "r²SCAN+U", "program": "our DFT code", "energy_above_hull_meV_per_atom": 37, "magnetic_order": "ferromagnetic", "kind_of_order_is_decided_in_this_method": false}, "notes_on_the_results": {"notes": ["The remaining notes are on the crystal's structure and ground state.", "The crystal's structure is within 0.1 Å of space group Pm.", "The crystal's relaxation began in space group P2_1/m with 42 atoms in the primitive cell, and didn't keep that symmetry.", "The magnetic order is undecided, since the lowest states are too close to rank with confidence.", "The electrons with a U may settle in several states, and this is the lowest that a search found in this cell.", "In our tests on oxides of tetravalent or pentavalent Cr, so narrow a gap in r²SCAN with a U was typically a quarter of HSE06's. So it may be several times too narrow, though the only one that we could set against measurement was too wide."]}, "run_times": {"this_property": ["Our DFT code, r²SCAN+U single point with density of states, 2 runs (42 atoms, 80 k-points, 392-point k-mesh for the density of states, spin-polarised): 18 to 20 min each on 16 vCPUs (AMD EPYC).", "Of these, the runs added for the analysis of the shells (methods run: r²SCAN+U) used 5.3 vCPU-hours.", "Of these, the runs added for the analysis of the band edges (methods run: r²SCAN+U) used 4.9 vCPU-hours.", "A calculation may also rest on runs that weren't added for it."]}}